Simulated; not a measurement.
{"formula": "C", "space_group": "P6_3/mmc", "property": "relaxed structure and ground state", "method": {"name": "revPBE+D3", "program": "dft", "in_general": "The crystal is relaxed with density functional theory in a plane-wave PAW code, using revPBE+D3, with spin. That is revPBE, a GGA functional, with the D3(BJ) correction for dispersion forces. DFT starts from a learned potential's guess (PET-MAD or PET-OMat) where that lies near the starting structure, and from the starting structure too where the guess goes far. A few collinear magnetic orders are tried wherever a moment survives, and the relaxation keeps the starting symmetry unless such an order lowers it. All this is at 0 K, for perfectly ordered crystals, without zero-point energy, spin–orbit coupling or a Hubbard U."}, "structure": {"cell": {"a": 2.471, "c": 6.413}, "sites": [["C", "2b", 0, 0, 0.25], ["C", "2c", "1/3", "2/3", 0.25]], "relaxed_in": "revPBE+D3", "starting_structure": "a measured one from the Crystallography Open Database", "before_relaxation": {"space_group": "P6_3/mmc", "cell": {"a": 2.464, "c": 6.711}, "sites": [["C", "2b", 0, 0, 0.25], ["C", "2c", "1/3", "2/3", 0.25]]}}, "values": {"volume_Å3_per_atom": 8.48, "density_g_per_cm3": 2.35, "formation_energy_eV_per_atom": 0.0, "band_gap_eV": 0.0, "magnetic_order": "none"}, "measured": ["Measured at an unlisted temperature: a = 2.464 Å and c = 6.711 Å (Trucano and Chen, Nature, 1975; COD 9011577). The relaxed volume is 3.9% smaller."], "notes_on_the_results": {"notes": ["Relaxed C: space group P6_3/mmc, 4 atoms in the primitive cell, 8.48 Å³ per atom, 2.35 g/cm³", "Neighbours: C1 has 3 C at 1.43 Å. C2 has 3 C at 1.43 Å.", "The strongest bonds, judged by their lengths, form layers, and the shortest contact between those is C–C at 3.21 Å.", "DFT ends in this structure both from the starting structure and from a learned potential's guess.", "Formation energy: 0.000 eV per atom, from graphite (space group P6_3/mmc).", "Magnetism: no moments survive from a start with parallel spins.", "Band gap (revPBE+D3): none, as the valence and conduction bands overlap, by at least 0.05 eV. The density of states at the Fermi level, averaged over about 0.1 eV, is under 0.02 per eV per atom."]}, "run_times": {"this_calculation": ["revPBE+D3 single point, 2 runs (4 atoms, spin-polarised): 1 s (243 k-points) and 1 s (324 k-points) on 4 vCPUs (AMD EPYC).", "revPBE+D3 relaxation, 5 runs (4 atoms): from 1 s (192 k-points, 3 steps) to 11 s (8,019 k-points, 3 steps) on 4 vCPUs (AMD EPYC), summing to 21 s.", "revPBE+D3 single point with band energies, 4 runs (4 atoms, 1,536 k-points): from 1 s (bands at 8 k-points) to 4 s (bands at 1,471 k-points) on 4 vCPUs (AMD EPYC), summing to 8 s.", "s-dftd3, D3 dispersion energies at several volumes (4 atoms): 1 s on 4 vCPUs (Intel Xeon).", "Together these used 2.1 vCPU-minutes."]}}